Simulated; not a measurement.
{"formula": "BaAu4Al8Ge", "space_group": "P4mm", "property": "Mössbauer parameters", "of": {"nucleus": "197Au"}, "method": {"name": "r²SCAN", "program": "dft", "known_error": "Those of linear gold(I) were 11 to 38% too small, and those of square-planar gold(III) up to 1.9 mm/s off, most of all where the measured one is near zero."}, "notes": ["Spin–orbit coupling is left out, which can move the gradients at and beside Au. In our tests it moved some heavy elements' by next to nothing, and Bi's in Bi₂Se₃ by over half.", "The line was fitted to shifts from −1.47 to +2.45 mm/s, so one outside that range may be further off."], "caution": "Some of these results are doubtful; see the notes after them.", "structure": {"cell": {"a": 4.334, "c": 14.567}, "sites": [["Ba", "1a", 0, 0, 0], ["Au", "1a", 0, 0, 0.2915], ["Au", "1a", 0, 0, 0.6964], ["Au", "1b", 0.5, 0.5, 0.4948], ["Au", "1b", 0.5, 0.5, 0.894], ["Al", "2c", 0.5, 0, 0.196], ["Al", "2c", 0.5, 0, 0.3941], ["Al", "2c", 0.5, 0, 0.5967], ["Al", "2c", 0.5, 0, 0.796], ["Ge", "1b", 0.5, 0.5, 0.0884]], "relaxed_in": "r²SCAN", "starting_structure": "a calculated one, made by putting other elements into a structure from the Materials Project or the Crystallography Open Database and relaxing it with the learned potential PET-OMat"}, "values": {"sites": {"Au1": {"isomer_shift_mm_per_s": null, "quadrupole_splitting_mm_per_s": 0.78, "Vzz_1e21_V_per_m2": 7.39, "asymmetry": 0, "Vzz_axis": "along c"}, "Au2": {"isomer_shift_mm_per_s": null, "quadrupole_splitting_mm_per_s": 1.33, "Vzz_1e21_V_per_m2": 12.5, "asymmetry": 0, "Vzz_axis": "along c"}, "Au3": {"isomer_shift_mm_per_s": null, "quadrupole_splitting_mm_per_s": -0.6, "Vzz_1e21_V_per_m2": -5.67, "asymmetry": 0, "Vzz_axis": "along c"}, "Au4": {"isomer_shift_mm_per_s": null, "quadrupole_splitting_mm_per_s": 0.33, "Vzz_1e21_V_per_m2": 3.09, "asymmetry": 0, "Vzz_axis": "along c (towards a neighbouring Ge)"}}}, "ground_state": {"method": "r²SCAN", "program": "dft", "energy_above_hull_meV_per_atom": 0, "magnetic_order": "none"}, "notes_on_the_results": {"notes": ["The parameters are for atoms at rest. Velocities are for the γ ray of 77.3 keV. The splitting has the sign of eQVzz, for the ground level's tabulated quadrupole moment Q of +547 mb (Stone, IAEA, INDC(NDS)-0833, 2021). A site's number counts its element's sites in the structure's order.", "At Au1 the isomer shift comes out as +5.37 mm/s.", "At Au1, a coarser mesh of k-points changes the quadrupole splitting by 0.14 mm/s.", "At Au2 the isomer shift comes out as +5.56 mm/s.", "At Au2, a coarser mesh of k-points changes the quadrupole splitting by 0.10 mm/s.", "At Au3 the isomer shift comes out as +5.45 mm/s.", "At Au3, a coarser mesh of k-points changes the quadrupole splitting by 0.12 mm/s.", "At Au4 the isomer shift comes out as +5.19 mm/s.", "At Au4, a coarser mesh of k-points changes the quadrupole splitting by 0.02 mm/s.", "By Löwdin's projections in the DFT code, Au1's d orbitals hold 9.48 electrons, and dxy + dx²−y² − (dxz + dyz)/2 − dz² is −0.02, with z along the axis of Vzz; Au2's d orbitals hold 9.49 electrons, and dxy + dx²−y² − (dxz + dyz)/2 − dz² is −0.03, with z along the axis of Vzz; Au3's d orbitals hold 9.49 electrons, and dxy + dx²−y² − (dxz + dyz)/2 − dz² is −0.01, with z along the axis of Vzz. These counts move charge from anions to cations, so they compare only between sites with like neighbours, and to about 0.03 electron. A positive imbalance makes Vzz more positive, but uneven p orbitals, which aren't counted, often outweigh it.", "The isomer shift is against a source in Pt, from the density at the nucleus by a straight line that is fitted to the measured shifts of 12 sites. It misses those by nearly a fifth of their range, so the shift isn't given as a value."]}, "run_times": {"this_property": ["r²SCAN single point with electric field gradients (14 atoms, 726 k-points): 38 s on 4 vCPUs (Intel Xeon).", "r²SCAN single point with electric field gradients on a coarser k-mesh as a check (14 atoms, 324 k-points): 39 s on 4 vCPUs (Intel Xeon).", "r²SCAN single point (14 atoms, 324 k-points): 41 s on 4 vCPUs (AMD EPYC).", "Together these used 7.9 vCPU-minutes."]}}